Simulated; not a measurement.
{"formula": "BiF5", "space_group": "I4/m", "property": "point defect", "of": {"defect": "interstitial Cu"}, "method": {"name": "r²SCAN+rVV10 supercell at one k-point, searched from several starting structures in PBEsol, corrected for its size, and set against HSE06's band edges", "program": "VASP 6.6.1, with our DFT code for the band edges and the permittivity, and pydefect 0.10.1 for the correction", "known_error": "Twenty-nine levels of Ti to Cu, nearly all in tetrahedral semiconductors, were 0.2 eV from measured ones on average, but both in gaps of over 3.5 eV were 0.8 too high; formation energies were 0.5 eV off for Schottky and Frenkel pairs, nearly all in halides, and a like calculation of neutral oxygen vacancies was 0.8 eV off."}, "notes": ["Charges from +3 to −1 were calculated, in a supercell of 60 atoms whose images lie 9.9 Å apart. There, at one mean-value k-point, away from Γ, VASP relaxed 23 defect structures with PBEsol, and then, with r²SCAN+rVV10, the best at each charge that the defect held. A relaxation stops, often at its first step in the second functional, once it is predicted to gain under 4 meV more in the first or 8 meV in the second, and that gain is counted. One that runs out of steps may have up to 50 meV left. The size correction (after Kumagai and Oba) uses a static permittivity of 4.3 to 12.9 by axis.", "The band edges are HSE06's, by our DFT code, 4.1 eV apart. Aligned by the mean electrostatic potential, HSE06's valence-band top lies 1.08 eV below r²SCAN+rVV10's, and its conduction-band bottom 0.39 eV above r²SCAN+rVV10's, whose gap is 2.65 eV with the supercell's settings. These values leave out spin–orbit coupling, which widens the ground state's gap by 0.04 eV. Unless it is said below, a deep level stays put while those edges move, so its depth changes by that edge's shift.", "The remaining notes are on the crystal's structure and ground state.", "The gap of a halide in r²SCAN+rVV10 is typically 25 to 35% too narrow, by our tests."], "caution": "Some of these results are doubtful; see the notes after them.", "structure": {"cell": {"a": 6.29, "c": 4.26}, "sites": [["Bi", "2a", 0, 0, 0], ["F", "2b", 0, 0, 0.5], ["F", "8h", 0.1019, 0.2955, 0]], "relaxed_in": "r²SCAN+rVV10", "starting_structure": "a measured one from the Crystallography Open Database"}, "values": {"stable_charges": null, "transition_levels": null, "formation_energy_with_fermi_level_at_valence_band_top_eV": null, "formation_energy_with_fermi_level_in_mid_gap_eV": null}, "ground_state": {"method": "r²SCAN+rVV10", "program": "our DFT code", "energy_above_hull_meV_per_atom": 0, "magnetic_order": "none"}, "notes_on_the_results": {"notes": ["The defect's levels aren't settled, since at a charge of +1, 0 and −1 the whole cell rearranged. Started from the same rearrangement, the perfect supercell gains nothing that matters in PBEsol, so the rearrangement is the defect's own, and reaches too far for this cell.", "The study goes on without counting those runs of the defect, so none of the numbers below is settled. That leaves no calculated state at a charge of −1, though one there may be stable. It may lie far lower, so any formation energy below may be far too high, and any charge beyond those that were calculated is a guess. As the Fermi level rises through the gap, the defect's charge goes from +3 to +2, then +1, then 0. (+3/+2) lies 0.54 eV above the valence-band top and 3.58 eV below the conduction-band bottom. (+2/+1) lies 2.48 eV above the valence-band top and 1.63 eV below the conduction-band bottom. (+1/0) lies 2.96 eV above the valence-band top and 1.15 eV below the conduction-band bottom. But one of the defect's orbitals is on the border between those that move with their band edge and those that don't, which leaves its donor level (between 0.77 and 1.15 eV below the conduction-band bottom) unsettled.", "At a charge of +1, with two unpaired electrons and 41% of the atoms' spin on one Cu, it has 5 F at 1.89 to 2.05 Å, and one F atom has moved 0.8 Å towards it. At a charge of 0, with one unpaired electron and 38% of the atoms' spin on one Cu, it has 5 F at 1.87 to 2.01 Å, and one F atom has moved 0.8 Å towards it. At a charge of +2, with one unpaired electron and 79% of the atoms' spin on one Cu, it has 6 F at 1.84 to 2.17 Å. At a charge of +3, with two unpaired electrons and 58% of the atoms' spin on one Cu, it has 6 F at 1.86 to 1.98 Å.", "Formation energy, not settled: 0.89 eV with the Fermi level in mid-gap (−3.76 eV at the valence-band top and 2.21 eV at the conduction-band bottom), with a chemical potential, counted from the element at 0 K, of −4.99 eV for Cu, in equilibrium with solid BiF₃ from the Materials Project and solid CuF₃ from our own calculations. By these energies the crystal can't form from F₂ at 1000 K and 1 bar (−1.09 eV for F), so the growth that needs the least of that gas is taken, whether or not it is the best. Where the energy is below zero, the defect would form until it had moved the Fermi level.", "At a charge of +1 the defect can capture a hole from the valence-band top, which frees 2.48 eV. Its luminescence isn't settled, since its levels aren't, so these numbers are only for information. The atoms then move, by 14.1 amu^½ Å in mass-weighted distance, and give 1.38 eV to phonons, so the emission peaks at 1.10 eV. Of that relaxation, 0.39 eV is the correction for the cell's size, mostly for the ions' polarisation beyond it. The motion and its forces are only those within the cell. By the forces that set off that motion, the phonons' mean energy is 32 meV, and so the Huang–Rhys factor is 43. That makes the band 0.49 eV wide at half its height in the cold, and 0.67 eV at 300 K. The two states' parabolas cross 0.22 eV up, which is the classical barrier to capture without light. Any error in HSE06's gap passes into these energies.", "At a charge of +1, 0 and −1 at least one starting structure didn't settle, or rearranged the whole cell, and is left out. Where Cu has a partly filled d or f shell, its levels are less sure, since r²SCAN misplaces such a shell.", "These further numbers aren't settled. States at a charge of +1, 0 and −1 aren't counted, since the whole cell rearranged. If they are counted, then by r²SCAN+rVV10's own states, at +3, +2, +1, 0 and −1, (+2/+1) lies 2.01 eV above the valence-band top, (+1/0) lies 1.81 eV below the conduction-band bottom and (0/−1) lies 0.53 eV below the conduction-band bottom. The formation energy in mid-gap is then 0.85 eV, under the conditions of growth that favour the defect most.", "No charge more positive than +3 was calculated, though it may reach one, so a level may be missing, and the formation energy too high. Each charge's spin was chosen at a k-point that splits degenerate levels, and in PBEsol unless another came close there, so a higher one may be the true one. Only its likeliest places were calculated, so a lower one may have been missed. Only the nearest neighbours are listed, so longer bonds may be left out.", "The remaining notes are on the crystal's structure and ground state.", "Its volume ends 8% smaller than in the measured structure from which it began. The calculation leaves out thermal and zero-point expansion.", "Learned potentials relaxed some other structures of this formula and put them higher, and DFT didn't calculate them, so one may still be lower."]}, "run_times": {"this_property": ["Our DFT code, r²SCAN single point, 2 runs (6 atoms): 6 s (108 k-points) and 7 s (500 k-points) on 4 vCPUs (AMD EPYC).", "Our DFT code, r²SCAN single point with band energies, 3 runs (6 atoms): from 6 s (108 k-points, bands at 16 k-points) to 7 s (7×7×7 k-mesh, bands at 4 k-points) on 4 vCPUs (AMD EPYC), summing to 20 s.", "Our DFT code, HSE06 single point with band energies (6 atoms, 6×6×6 k-mesh, bands at 1 k-point): 26 s on 16 vCPUs (AMD EPYC).", "Our DFT code, r²SCAN DFPT Γ-point phonons, permittivity and Born charges with their ground state (6 atoms, 108 k-points, further k-points of its own for the field's response): 26 s on 4 vCPUs (AMD EPYC).", "pydefect, finite-size charge corrections, 27 runs: 2 to 3 s each on 4 vCPUs (AMD EPYC), summing to 78 s.", "Its runs, timed or not, include those on the perfect crystal, and any on an element, but not those behind its hull of competing phases."]}}